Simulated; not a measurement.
{"material": "amorphous SiO₂/largely crystalline HfO₂ with an oxide layer of 50% Ag and 50% Sn", "family": "dipole layers between amorphous silica and largely crystalline hafnia", "design": {"dopant": "Ag", "codopant": "Sn", "share": 50}, "added_cations_1e14_per_cm2": {"Ag": 3.63, "Sn": 3.63}, "method": "Learned potentials made this structure. NEP89 quenched the two films, and PET-MAD relaxed them, and then, with every mass set to 25 u, melted the middle of the stack at 5000 K, held it at 3200 K for 4.5 ps, cooled it to 1400 K in 9 ps and then to 100 K, and relaxed it. r²SCAN at 500 eV (PAW, Γ point, dipole correction) then relaxed it for up to 12 steps, towards 0.12 eV/Å. Atoms tagged 0 stayed where the potentials put them, and those tagged 2 moved as one body. The undoped stacks' and crystalline oxides' values were calculated beforehand in the DFT code, with the same PAW files. A threshold shift is the vacuum step of a blank, which is the same stack with a layer of HfO₂, less this stack's.", "check_against_measurements": "This method missed its check: for six elements, differences between mean shifts were 0.32 V off, where 0.25 was allowed and predicting no change gives 0.44. That supports a large change's direction, and not its size. The other quantities are unchecked. No measured shift was compared for Ag. No measured shift was compared for Sn.", "limits": "There is no silicon channel, gate metal or fixed charge, and the layer was put at the interface by hand. The potentials have no explicit long-range electrostatics. PET-MAD's energies favour large dipoles more than r²SCAN's do, so it probably exaggerates differences between layers. The slab's free faces can set its gap. The melt's height is fixed by an assumed volume for each oxide, which the added thickness mostly repeats.", "note": "This is one small glass. Its step scatters from glass to glass by 0.6 to 1.2 V, depending on the layer, so only the mean of many is a prediction. A state's shares are as the DFT code divides it among the atoms, and another division would give other shares.", "zero_of_the_shifts": "The blank only adds HfO₂ to HfO₂, which should shift nothing, yet its vacuum step lies 0.26 ± 0.05 V from that of the stack with no layer, for an unknown cause. So the zero of these shifts is unsure by about that much, and those from the blank were mostly more negative than the measured ones.", "threshold_shift_of_all_cells_V": {"mean": -0.548, "standard_error": 0.089, "cells": 108, "mean_from_the_stack_with_no_layer": -0.274}, "r2SCAN": {"vacuum_step_hafnia_less_silica_eV": -1.347, "slab_gap_eV": 1.132, "highest_filled_state_shares": {"Si": 0.01, "O": 0.4, "Hf": 0.01, "Sn": 0.0, "Ag": 0.58}, "lowest_empty_state_shares": {"Si": 0.05, "O": 0.55, "Hf": 0.0, "Sn": 0.33, "Ag": 0.07}, "threshold_shift_V": -0.258, "largest_force_left_eV_per_angstrom": 0.251, "dopants": {"Ag": {"effective_coordination_number": 3.55, "oxygen_bond_angstrom": 2.331, "share_of_its_oxygens_on_Si": 0.67, "share_of_its_oxygens_on_Hf": 0.5}, "Sn": {"effective_coordination_number": 4.47, "oxygen_bond_angstrom": 2.012, "share_of_its_oxygens_on_Si": 0.31, "share_of_its_oxygens_on_Hf": 0.62}}, "Si_O_Si_bridges": 43, "oxygens_on_one_Si": 11, "O_O_bonds": 0}, "structure_from_the_learned_potentials": {"cell_angstrom": [10.5, 10.5, 29.0], "elements": "Si Si O O Si O O Si O Si Si Si O O O O Si Si O O O O Si O O O O O Si O Si O O O O O Si O Si O Si O O O O O O O O O Si O Si Si Si Si O Si O O O O O Si Si O O O O O O Si O Hf O Hf O O O O O O O O O Hf O Hf Hf O O O O O O Hf Hf O Hf Hf O O O O O O Hf Hf O Hf Hf Hf O O Hf O Hf O O Hf O Hf O O Hf Hf O Hf O O O O O O Hf O O O O Hf O Hf O O O Sn Ag O Sn Ag O O O O O Ag Ag O Sn O O Sn", "tags": "011000010001101000101101010110100101011010111000000101110001111011010101222121111121211212211212111121122221112122212222222212112221112211221111111111111111111111", "positions_angstrom": [[4.136, 7.156, 6.286], [3.966, 0.758, 12.81], [7.863, 2.962, 11.18], [8.192, 3.64, 8.605], [0.783, 10.255, 5.938], [3.46, 0.611, 8.97], [5.888, 6.121, 8.505], [2.788, 6.544, 10.728], [10.328, 5.417, 7.883], [1.398, 2.364, 6.432], [1.23, 7.497, 5.857], [8.498, 8.824, 16.798], [6.864, 0.802, 11.185], [1.045, 3.868, 6.008], [2.914, 2.723, 10.251], [9.166, 0.664, 8.803], [3.33, 0.616, 7.363], [4.938, 7.411, 8.902], [2.301, 6.893, 12.24], [4.761, 0.127, 6.824], [5.539, 3.362, 10.597], [4.752, 0.305, 20.193], [5.347, 4.935, 7.483], [2.999, 1.349, 13.973], [4.253, 4.158, 8.392], [4.968, 9.882, 12.972], [7.31, 9.97, 7.039], [3.498, 5.108, 10.729], [8.564, 6.991, 10.651], [4.71, 5.647, 6.167], [8.666, 3.789, 10.115], [0.608, 2.029, 7.813], [0.932, 1.259, 5.303], [1.01, 0.838, 10.073], [3.703, 7.352, 7.845], [3.055, 0.341, 11.53], [5.804, 9.42, 7.108], [4.956, 1.942, 12.453], [9.677, 5.974, 13.135], [8.168, 1.87, 6.658], [10.409, 1.659, 9.224], [9.794, 10.191, 6.535], [7.165, 7.868, 10.76], [6.964, 2.848, 13.35], [0.255, 6.725, 14.183], [0.265, 6.257, 5.414], [1.03, 7.616, 7.487], [5.348, 8.243, 6.04], [2.071, 10.156, 6.957], [5.714, 8.797, 8.611], [7.937, 3.423, 7.031], [10.116, 3.021, 10.056], [8.584, 0.428, 7.282], [2.588, 1.149, 10.225], [4.11, 3.798, 10.002], [1.559, 5.995, 13.386], [6.418, 3.913, 6.854], [10.377, 4.962, 6.321], [2.784, 7.264, 5.43], [4.118, 7.526, 10.325], [0.431, 4.995, 12.612], [8.522, 5.374, 10.477], [9.716, 8.821, 17.956], [0.256, 6.779, 8.652], [6.399, 2.426, 11.76], [9.278, 7.157, 12.099], [2.973, 2.084, 6.734], [9.5, 7.496, 9.399], [0.846, 8.879, 5.087], [1.472, 6.585, 9.763], [8.918, 4.305, 6.076], [7.832, 3.759, 14.369], [3.542, 0.316, 23.849], [10.161, 7.313, 22.385], [6.028, 2.064, 22.085], [8.25, 5.446, 19.779], [6.025, 5.563, 22.092], [4.143, 4.975, 17.915], [9.804, 2.005, 18.202], [7.311, 3.763, 20.137], [6.896, 4.017, 15.682], [2.053, 6.78, 16.892], [0.776, 9.062, 22.093], [7.443, 7.386, 19.636], [0.774, 5.564, 22.098], [0.767, 7.154, 18.693], [1.142, 4.046, 16.519], [2.248, 2.064, 23.477], [5.906, 0.449, 18.334], [8.79, 3.812, 23.854], [8.751, 2.069, 21.89], [9.984, 7.469, 20.254], [7.396, 0.31, 19.861], [3.504, 2.071, 21.893], [8.762, 9.699, 15.523], [10.161, 3.814, 22.382], [3.448, 2.007, 19.854], [2.229, 7.372, 20.052], [0.366, 3.813, 18.359], [8.387, 2.134, 19.743], [6.026, 9.063, 22.09], [1.862, 9.024, 18.19], [9.826, 3.817, 20.215], [3.502, 9.062, 21.896], [3.539, 3.813, 23.852], [8.748, 5.563, 21.897], [2.247, 5.562, 23.482], [3.359, 9.046, 19.797], [4.613, 9.124, 18.16], [8.571, 9.104, 19.784], [2.247, 9.062, 23.48], [0.876, 0.568, 18.535], [8.79, 0.316, 23.844], [8.788, 7.314, 23.855], [7.496, 9.062, 23.478], [9.972, 0.191, 20.165], [10.164, 0.314, 22.377], [6.349, 3.812, 23.903], [3.499, 5.563, 21.895], [7.498, 2.064, 23.474], [3.538, 7.313, 23.85], [4.914, 0.314, 22.379], [6.351, 0.316, 23.903], [1.099, 3.812, 23.909], [3.504, 5.63, 19.779], [7.496, 5.562, 23.48], [4.079, 3.278, 15.971], [5.79, 3.638, 17.299], [1.101, 0.315, 23.903], [1.098, 7.316, 23.913], [6.348, 7.314, 23.906], [3.236, 9.738, 15.358], [7.042, 2.177, 18.08], [1.671, 2.491, 19.143], [4.91, 3.813, 22.378], [8.75, 9.06, 21.895], [5.46, 0.713, 16.3], [2.253, 0.256, 19.98], [0.776, 2.065, 22.09], [4.911, 7.311, 22.379], [4.508, 2.011, 18.201], [6.261, 7.271, 17.818], [7.89, 7.336, 16.564], [4.318, 3.828, 20.314], [9.703, 5.618, 18.298], [3.541, 1.213, 15.918], [9.45, 5.541, 16.051], [1.638, 5.248, 19.076], [2.894, 4.948, 16.292], [6.736, 0.41, 14.501], [9.272, 3.179, 14.856], [1.814, 1.08, 16.881], [6.735, 5.346, 18.162], [2.646, 5.346, 14.345], [8.345, 5.23, 13.681], [9.215, 1.213, 15.482], [1.007, 2.746, 14.307], [4.722, 7.25, 20.116], [3.293, 8.368, 16.654], [4.826, 7.1, 16.446], [7.258, 9.336, 17.818], [6.124, 9.506, 11.344]]}, "structure_after_r2SCAN": {"cell_angstrom": [10.5, 10.5, 29.0], "elements": "Si Si O O Si O O Si O Si Si Si O O O O Si Si O O O O Si O O O O O Si O Si O O O O O Si O Si O Si O O O O O O O O O Si O Si Si Si Si O Si O O O O O Si Si O O O O O O Si O Hf O Hf O O O O O O O O O Hf O Hf Hf O O O O O O Hf Hf O Hf Hf O O O O O O Hf Hf O Hf Hf Hf O O Hf O Hf O O Hf O Hf O O Hf Hf O Hf O O O O O O Hf O O O O Hf O Hf O O O Sn Ag O Sn Ag O O O O O Ag Ag O Sn O O Sn", "tags": "011000010001101000101101010110100101011010111000000101110001111011010101222121111121211212211212111121122221112122212222222212112221112211221111111111111111111111", "positions_angstrom": [[4.136, 7.156, 6.286], [4.05, 0.42, 12.644], [7.886, 2.945, 11.152], [8.192, 3.64, 8.605], [0.783, 10.255, 5.938], [3.46, 0.611, 8.97], [5.888, 6.121, 8.505], [2.802, 6.497, 10.716], [10.328, 5.417, 7.883], [1.398, 2.364, 6.432], [1.23, 7.497, 5.857], [8.635, 8.178, 16.65], [7.156, 0.742, 11.026], [1.045, 3.868, 6.008], [2.927, 2.645, 10.306], [9.166, 0.664, 8.803], [3.33, 0.616, 7.363], [4.938, 7.411, 8.902], [2.357, 6.798, 12.253], [4.761, 0.127, 6.824], [5.538, 3.307, 10.551], [5.085, -0.154, 20.02], [5.347, 4.935, 7.483], [3.302, 0.958, 13.947], [4.253, 4.158, 8.392], [5.006, 9.492, 12.687], [7.31, 9.97, 7.039], [3.483, 5.045, 10.716], [8.668, 6.917, 10.722], [4.71, 5.647, 6.167], [8.714, 3.756, 10.097], [0.608, 2.029, 7.813], [0.932, 1.259, 5.303], [1.001, 0.782, 10.049], [3.703, 7.352, 7.845], [2.949, 0.143, 11.497], [5.804, 9.42, 7.108], [5.047, 1.498, 12.07], [9.82, 5.73, 13.119], [8.168, 1.87, 6.658], [10.423, 1.632, 9.216], [9.794, 10.191, 6.535], [7.271, 7.798, 10.827], [6.716, 2.841, 13.205], [0.401, 6.39, 14.213], [0.265, 6.257, 5.414], [1.03, 7.616, 7.487], [5.348, 8.243, 6.04], [2.071, 10.156, 6.957], [5.714, 8.797, 8.611], [7.937, 3.423, 7.031], [10.151, 2.998, 10.039], [8.584, 0.428, 7.282], [2.577, 1.072, 10.24], [4.092, 3.743, 9.989], [1.687, 5.747, 13.314], [6.418, 3.913, 6.854], [10.377, 4.962, 6.321], [2.784, 7.264, 5.43], [4.12, 7.467, 10.312], [0.558, 4.848, 12.453], [8.607, 5.33, 10.466], [9.93, 8.239, 17.706], [0.256, 6.779, 8.652], [6.417, 2.336, 11.632], [9.335, 6.994, 12.198], [2.973, 2.084, 6.734], [9.537, 7.495, 9.455], [0.846, 8.879, 5.087], [1.48, 6.567, 9.756], [8.918, 4.305, 6.076], [7.893, 3.39, 14.159], [3.907, -0.186, 23.665], [10.527, 6.811, 22.201], [6.393, 1.562, 21.901], [8.562, 4.936, 19.649], [6.391, 5.061, 21.908], [4.384, 4.516, 17.721], [10.099, 1.521, 18.025], [7.661, 3.26, 20.09], [7.185, 3.636, 15.623], [2.325, 6.314, 16.715], [1.142, 8.56, 21.909], [7.779, 6.872, 19.561], [1.14, 5.062, 21.914], [1.055, 6.65, 18.491], [1.424, 3.578, 16.344], [2.614, 1.562, 23.293], [6.236, -0.046, 18.172], [9.156, 3.31, 23.67], [9.116, 1.567, 21.705], [10.344, 6.996, 20.075], [7.74, -0.193, 19.68], [3.869, 1.569, 21.709], [8.679, 8.996, 15.289], [10.527, 3.312, 22.198], [3.764, 1.519, 19.673], [2.568, 6.885, 19.835], [0.666, 3.325, 18.193], [8.699, 1.643, 19.594], [6.392, 8.561, 21.906], [2.102, 8.56, 18.012], [10.164, 3.315, 20.04], [3.868, 8.56, 21.712], [3.905, 3.311, 23.667], [9.114, 5.061, 21.713], [2.613, 5.06, 23.298], [3.623, 8.59, 19.624], [4.829, 8.721, 17.994], [8.897, 8.589, 19.603], [2.613, 8.56, 23.296], [1.178, 0.115, 18.346], [9.156, -0.186, 23.66], [9.154, 6.811, 23.671], [7.862, 8.56, 23.294], [10.32, -0.337, 19.961], [10.53, -0.188, 22.192], [6.714, 3.31, 23.719], [3.864, 5.061, 21.711], [7.864, 1.562, 23.29], [3.904, 6.811, 23.666], [5.28, -0.188, 22.195], [6.717, -0.187, 23.719], [1.464, 3.31, 23.725], [3.786, 5.122, 19.592], [7.862, 5.06, 23.296], [4.391, 2.863, 15.796], [6.04, 3.182, 17.174], [1.467, -0.188, 23.719], [1.464, 6.814, 23.729], [6.714, 6.812, 23.722], [3.726, 9.275, 15.21], [7.266, 1.743, 18.023], [1.995, 2.004, 18.937], [5.276, 3.311, 22.194], [9.116, 8.558, 21.711], [5.884, 0.251, 16.123], [2.564, -0.21, 19.803], [1.142, 1.563, 21.906], [5.277, 6.809, 22.195], [4.708, 1.441, 17.932], [6.408, 6.728, 17.858], [8.022, 6.7, 16.522], [4.656, 3.32, 20.095], [9.996, 5.12, 18.138], [3.944, 0.772, 15.828], [9.441, 4.826, 15.996], [1.924, 4.759, 18.918], [3.159, 4.495, 16.053], [6.519, -1.184, 14.464], [9.207, 2.47, 14.353], [2.126, 0.581, 16.655], [6.943, 4.811, 18.15], [2.839, 5.052, 14.169], [8.547, 4.884, 13.657], [8.911, 0.517, 14.922], [0.963, 1.819, 14.768], [5.078, 6.728, 19.792], [3.553, 7.907, 16.502], [5.094, 6.659, 16.338], [7.474, 8.765, 17.72], [6.489, 9.491, 11.369]]}, "run_times": ["melt and quench of 2 cells with the learned potential PET-MAD, 64 runs (162 atoms): 2,588 to 4,811 s each on 4 vCPUs (AMD EPYC, Intel Xeon).", "r²SCAN relaxation, 127 runs (162 atoms): 123 to 1,212 s each on 16 vCPUs (AMD EPYC, Intel Xeon).", "HSE06 single point, 3 runs (162 atoms): 427 to 565 s each on 16 vCPUs (AMD EPYC)."]}